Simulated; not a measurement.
{"formula": "CrNi12Sb3", "space_group": "P4/mmm", "property": "Mössbauer parameters", "of": {"nucleus": "121Sb"}, "method": {"name": "r²SCAN", "program": "dft", "known_error": "In our tests its isomer shifts missed 16 measured ones by 0.5 mm/s on average, and its quadrupole couplings missed 83 measured ones of various elements, three of them Sb's, by 10% in the median."}, "notes": ["The parameters are for atoms at rest. Velocities are for the γ ray of 37.13 keV. The coupling is eQVzz, for the ground level's tabulated quadrupole moment Q of −543 mb (Stone, IAEA, INDC(NDS)-0833, 2021). A site's number counts its element's sites in the structure's order.", "The hyperfine field rests on the calculated magnetic order, leaves out its orbital and dipolar parts, and isn't given as a value. At Sb in Pd₂MnSb it was 15% too large (Phys. Rev. C 13, OSTI 7362589).", "The isomer shift is against InSb, from the density at the nucleus by a straight line that is fitted to the measured shifts of 16 sites. In our tests that line put InSb itself at +0.47 mm/s, and not at zero. How well it ranks similar crystals hasn't been tested.", "Spin–orbit coupling is left out, which can move the gradients at and beside Sb. In our tests it moved some heavy elements' by next to nothing, and Bi's in Bi₂Se₃ by over half.", "The gradients are those of the magnetic state, whose order, uneven filling of the orbitals or slight distortion can give a site a gradient or an asymmetry that the structure's symmetry forbids.", "The remaining notes are on the crystal's structure and ground state.", "r²SCAN puts the magnetic metals Cr, Fe and Co too low in energy beside many of their compounds, so one that has been made can seem unstable, most of all where that element is among its competing phases.", "r²SCAN can give a metal moments that are too large, or that the real one lacks, and can choose the wrong order."], "caution": "The crystal's structure or ground state is in some doubt; see the notes after the results.", "values": {"sites": {"Sb1": {"isomer_shift_mm_per_s": 3.03, "quadrupole_coupling_mm_per_s": -0.35, "Vzz_1e21_V_per_m2": 0.8, "asymmetry": 0, "Vzz_axis": "along c", "contact_hyperfine_field_T": null}, "Sb2": {"isomer_shift_mm_per_s": 3.09, "quadrupole_coupling_mm_per_s": -0.41, "Vzz_1e21_V_per_m2": 0.94, "asymmetry": 0, "Vzz_axis": "along c", "contact_hyperfine_field_T": null}}, "mean_isomer_shift_mm_per_s": 3.07}, "structure": {"cell": {"a": 3.666, "c": 14.516}, "sites": [["Cr", "1a", 0, 0, 0], ["Ni", "1c", 0.5, 0.5, 0], ["Ni", "1d", 0.5, 0.5, 0.5], ["Ni", "2h", 0.5, 0.5, 0.2474], ["Ni", "4i", 0, 0.5, 0.1166], ["Ni", "4i", 0, 0.5, 0.3724], ["Sb", "1b", 0, 0, 0.5], ["Sb", "2g", 0, 0, 0.2421]], "relaxed_in": "r²SCAN", "starting_structure": "a calculated one from the Alexandria database"}, "ground_state": {"method": "r²SCAN", "program": "dft", "energy_above_hull_meV_per_atom": 37, "magnetic_order": "ferromagnetic", "kind_of_order_is_decided_in_this_method": false}, "notes_on_the_results": {"notes": ["At Sb1 the calculation gives a contact hyperfine field of +1.7 T, counted as positive along the crystal's net spin moment.", "At Sb2 the calculation gives a contact hyperfine field of +0.5 T, counted as positive along the crystal's net spin moment.", "By Löwdin's projections, Sb1's valence shell holds 1.61 s and 3.59 p electrons, of which the p orbital along the axis of Vzz holds 1.19 electrons, and the two across it 1.20 each on average; Sb2's valence shell holds 1.61 s and 3.64 p electrons, of which the p orbital along the axis of Vzz holds 1.21 electrons, and the two across it 1.21 each on average. These counts move charge from anions to cations, so they compare only between sites with like neighbours, and to about 0.03 electron. In our tests an imbalance of under 0.2 electron followed the gradient poorly. In a few test crystals an s electron was worth about −19 mm/s of shift, and a p electron +1.", "The remaining notes are on the crystal's structure and ground state.", "The magnetic order is undecided, since the lowest states are too close to rank with confidence."]}, "run_times": {"this_property": ["r²SCAN single point with electric field gradients, 2 runs (16 atoms, spin-polarised): 59 s (484 k-points) and 3.3 min (972 k-points) on 16 vCPUs.", "r²SCAN single point (16 atoms, 1,296 k-points, spin-polarised): 7.6 min on 16 vCPUs (Intel Xeon).", "Together these used 3.2 vCPU-hours."]}}